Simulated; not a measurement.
{"series": "Core levels after a step on 4H-SiC(0001), with one H on each top Si atom: HfL₄ binds at Si–H and loses L as HL", "what_changes": "the ligand L", "about": "These values are gathered from the members' own records, and the series may have further members that aren't given here. A pair of members is compared in the methods that have both. The methods disagree on it if two put it in opposite orders, each by more than any stated margin, and it's otherwise too close to tell if one is within that margin. Signs are counted likewise. A percentage is null where the mean size is within the margin. Agreement between methods doesn't show that they're right.", "quantities": [{"quantity": "Hf 4f7/2 binding energy from the clean face's vacuum level, in eV", "methods_and_checks": ["Plane-wave PAW DFT in VASP 6.6.1, as the difference of total energies with and without a core hole, corrected on a surface for the hole's periodic images. Each functional takes the same structure, which r²SCAN+rVV10 in our DFT code relaxed, mostly from a learned potential's proposal. Each element's binding energies are tied to one measured line, so the functionals' agreement on their size shows little, and it's their changes between members that test them. The runs have a frozen core, and on our test molecules r²SCAN's 2p shifts of Al, Si, P and S were on average 6 to 7% larger than all-electron PySCF's, by up to 0.6 eV, and some metals' were off by as large a share or more. A small shift whose initial- and final-state parts nearly cancel can be off by a larger one. A member with unlike atoms of an element gives the sort that its note names. Unless the quantity names an element, that atom can be of another element from one member to the next, as the one that binds comes first. Outside metals each face has its own zero, its vacuum level, so a change of binding energy between faces includes that of their potentials, and spectra wouldn't show it as it stands. Members can differ in their site and coverage, and their own records have the known errors."], "members": [{"member": "Cl", "note": "4f7/2 of Hf in Cl3Hf, bonded to 3 Cl, and to Si of the surface; its sort is unchecked against measurements", "r²SCAN": 22.28, "HSE06": 22.26, "PBEsol": 21.95}, {"member": "NMe₂", "note": "4f7/2 of Hf in C6H18HfN3, bonded to 3 N, and to Si of the surface; its sort is unchecked against measurements", "r²SCAN": 20.61, "HSE06": 20.57, "PBEsol": 20.36}], "agreement": {"margin": 0.1, "all methods": {"on_each_member's_sign": {"agree": 2, "disagree": 0}, "on_each_pair's_order": {"agree": 1, "disagree": 0}}, "HSE06 against r²SCAN": {"on_each_member's_sign": {"agree": 2, "disagree": 0}, "on_each_pair's_order": {"agree": 1, "disagree": 0}, "mean_difference": -0.03, "mean_absolute_difference_as_percent_of_the_mean_size": 0.1, "mean_absolute_difference_in_changes_between_members_as_percent_of_their_mean_size": 1.2}, "PBEsol against r²SCAN": {"on_each_member's_sign": {"agree": 2, "disagree": 0}, "on_each_pair's_order": {"agree": 1, "disagree": 0}, "mean_difference": -0.29, "mean_absolute_difference_as_percent_of_the_mean_size": 1.4, "mean_absolute_difference_in_changes_between_members_as_percent_of_their_mean_size": 4.8}}}, {"quantity": "shift from the substrate's own line, of a surface atom that the species has changed, in eV", "methods_and_checks": ["Plane-wave PAW DFT in VASP 6.6.1, as the difference of total energies with and without a core hole, corrected on a surface for the hole's periodic images. Each functional takes the same structure, which r²SCAN+rVV10 in our DFT code relaxed, mostly from a learned potential's proposal. Each element's binding energies are tied to one measured line, so the functionals' agreement on their size shows little, and it's their changes between members that test them. The runs have a frozen core, and on our test molecules r²SCAN's 2p shifts of Al, Si, P and S were on average 6 to 7% larger than all-electron PySCF's, by up to 0.6 eV, and some metals' were off by as large a share or more. A small shift whose initial- and final-state parts nearly cancel can be off by a larger one. A member with unlike atoms of an element gives the sort that its note names. Unless the quantity names an element, that atom can be of another element from one member to the next, as the one that binds comes first. Outside metals each face has its own zero, its vacuum level, so a change of binding energy between faces includes that of their potentials, and spectra wouldn't show it as it stands. Members can differ in their site and coverage, and their own records have the known errors."], "members": [{"member": "Cl", "note": "2p3/2 of surface Si bonded to 3 C, and to Hf of the species; its sort is unchecked against measurements", "r²SCAN": -0.76, "HSE06": -0.71, "PBEsol": -0.66}, {"member": "NMe₂", "note": "2p3/2 of surface Si bonded to 3 C, and to Hf of the species; its sort is unchecked against measurements", "r²SCAN": -0.88, "HSE06": -0.81, "PBEsol": -0.76}], "agreement": {"margin": 0.1, "all methods": {"on_each_member's_sign": {"agree": 2, "disagree": 0}, "on_each_pair's_order": {"agree": 0, "disagree": 0, "too_close_to_tell": 1}}, "HSE06 against r²SCAN": {"on_each_member's_sign": {"agree": 2, "disagree": 0}, "on_each_pair's_order": {"agree": 0, "disagree": 0, "too_close_to_tell": 1}, "mean_difference": 0.06, "mean_absolute_difference_as_percent_of_the_mean_size": 7.3, "mean_absolute_difference_in_changes_between_members_as_percent_of_their_mean_size": 16.7}, "PBEsol against r²SCAN": {"on_each_member's_sign": {"agree": 2, "disagree": 0}, "on_each_pair's_order": {"agree": 0, "disagree": 0, "too_close_to_tell": 1}, "mean_difference": 0.11, "mean_absolute_difference_as_percent_of_the_mean_size": 13.4, "mean_absolute_difference_in_changes_between_members_as_percent_of_their_mean_size": 16.7}}}]}